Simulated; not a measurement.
{"formula": "RbNa2TlBr6", "space_group": "R3", "property": "relaxed structure and formation energy", "method": {"name": "r²SCAN+rVV10", "program": "dft"}, "notes": ["A learned potential took the relaxation's first steps, and DFT finished it. No distortion of lower symmetry was looked for, except any that an order of spins or orbitals brings, so the crystal may be unstable against one.", "The values with spin–orbit coupling rest on a further run, with no atom moved. All the others leave it out.", "The hull is built from a list of measured and predicted phases of these elements, in the same method. Most of those were relaxed by a learned potential and then loosely by DFT, which in a few left the potential's cell as it was.", "Without spin–orbit coupling, which lowers free atoms of Tl, Pb, Bi and Po, the cohesive energy is too high.", "A label such as Na1 counts that element's sites, in the structure's order.", "The formation energy is relative to bcc Rb, bcc Na, hcp Tl and solid Br₂.", "Our list of phases has no other structure of this formula, so none was compared.", "The gap of a halide in r²SCAN+rVV10 is typically 25 to 35% too narrow, by our tests.", "With spin–orbit coupling a gap in r²SCAN+rVV10 is usually too narrow, so it needn't be nearer the real one than the gap without."], "values": {"formation_energy_eV_per_atom": -1.325, "energy_above_hull_meV_per_atom": 46, "cohesive_energy_eV_per_atom": 2.76, "band_gap_eV": 2.0, "gap_is_direct": false, "least_direct_gap_eV": 2.05, "density_g_per_cm3": 4.16, "volume_Å3_per_atom": 32.56, "magnetic_order": "none", "formation_energy_with_spin_orbit_eV_per_atom": -1.316, "band_gap_with_spin_orbit_eV": 1.89, "least_direct_gap_with_spin_orbit_eV": 1.92, "dimensions_of_bonding": 3, "is_polar": true, "nearest_neighbours_Å": {"Tl–Br": 2.78, "Na–Br": 2.88, "Rb–Br": 3.28}, "neighbours": {"Rb": "6 Br (3 at 3.28 and 3 at 3.55 Å) [RbBr₆ octahedron, angles 77 to 110°]", "Na1": "6 Br (3 at 2.88 and 3 at 2.98 Å) [NaBr₆ octahedron, angles 79 to 99°]", "Na2": "6 Br (3 at 2.94 and 3 at 3.01 Å) [NaBr₆ octahedron, angles 77 to 101°]", "Tl": "6 Br at 2.78 Å [TlBr₆ octahedron, angles 84 to 99°]", "Br1": "1 Tl at 2.78 Å, 2 Na at 2.94 and 2.98 Å and 1 Rb at 3.55 Å", "Br2": "1 Tl at 2.78 Å, 2 Na at 2.88 and 3.01 Å and 1 Rb at 3.28 Å"}, "shortest_distances_of_other_pairs_Å": {"Na–Tl": 3.86}, "lowest_mixture_of_other_formulas": [{"formula": "Rb3Tl2Br9", "space_group": "P2_1/c", "share_of_atoms": 0.467, "formation_energy_eV_per_atom": -1.229, "structure_is_by_analogy": true}, {"formula": "NaBr", "space_group": "Fm-3m", "share_of_atoms": 0.4, "formation_energy_eV_per_atom": -1.8, "structure_is_from": "the Materials Project"}, {"formula": "TlBr3", "space_group": "C2/m", "share_of_atoms": 0.133, "formation_energy_eV_per_atom": -0.577, "structure_is_by_analogy": true}], "energy_above_that_mixture_meV_per_atom": 46}, "structure": {"cell": {"a": 7.443, "c": 20.362}, "sites": [["Rb", "3a", 0, 0, 0], ["Na", "3a", 0, 0, 0.1986], ["Na", "3a", 0, 0, 0.7188], ["Tl", "3a", 0, 0, 0.529], ["Br", "9b", 0.0205, 0.3509, 0.1219], ["Br", "9b", 0.0907, 0.7437, 0.2823]], "relaxed_in": "r²SCAN+rVV10", "before_relaxation": {"source": "a calculated one from the Alexandria database", "space_group": "R3", "cell": {"a": 7.625, "c": 21.009}, "sites": [["Rb", "3a", 0, 0, 0], ["Na", "3a", 0, 0, 0.1993], ["Na", "3a", 0, 0, 0.7171], ["Tl", "3a", 0, 0, 0.5248], ["Br", "9b", 0.0221, 0.3506, 0.1207], ["Br", "9b", 0.0884, 0.7338, 0.2783]]}}, "notes_on_the_results": {"notes": ["Through its 6 Br, Na1 shares edges with 3 Tl, and corners with 6 Na (Na–Br–Na 124 to 154°). Through its 6 Br, Na2 shares a face with 1 Tl, and corners with 6 Na (Na–Br–Na 124 to 154°) and 3 Tl. Through its 6 Br, Tl shares a face with 1 Na, edges with 3 Na, and corners with 3 Na. That count leaves out Rb.", "No moments survive from a start with parallel spins.", "The band gap is indirect, from the zone-boundary point k = (0, 0.5, 1) to Γ. The least direct gap lies at Γ. Here k is in the reciprocal axes of the conventional cell."], "on_the_method": {"known_error": "On compounds with a large volume per atom in our tests, it missed measured formation enthalpies by 0.06 eV per atom and volumes by 1.7% on average. Its competing phases and elements may have used any of our builds. Put on one zero, their energies agreed within 0.13 meV per atom in nine of ten, but about one magnetic run in fifty ended in another state."}}, "run_times": {"relaxation_and_ground_state": ["The learned potential PET-MAD, first guess at the structure, which DFT may not use (10 atoms): 14 s on 4 vCPUs (Intel Xeon).", "r²SCAN+rVV10 single point, 3 runs (10 atoms): from 9 s (25 k-points) to 23 s (5×5×5 k-mesh) on 4 vCPUs (Intel Xeon), summing to 52 s.", "r²SCAN+rVV10 relaxation (10 atoms, 3×3×3 k-mesh, 6 steps): 16 s on 4 vCPUs (Intel Xeon).", "r²SCAN+rVV10 single point with band energies (10 atoms, 3×3×3 k-mesh, bands at 51 k-points): 7 s on 16 vCPUs (Intel Xeon).", "r²SCAN+rVV10 single point with band energies (10 atoms, 3×3×3 k-mesh, bands at 32 k-points): 29 s on 4 vCPUs (Intel Xeon).", "r²SCAN+rVV10+SOC single point with band energies, 2 runs (10 atoms, 25 k-points): 9 s (bands at 9 k-points) and 11 s (with a search for the band edges over many further k-points) on 16 vCPUs (Intel Xeon).", "Together these used 15 vCPU-minutes."]}}